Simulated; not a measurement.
{"capacitor": "A film of polar (Pca2₁) HfO₂ (001), 8 cation planes thick, at the polar bulk's lattice, between Pd(111) electrodes", "model": "It's a periodic stack at 0 K, which starts as one domain with abrupt, coherent interfaces, though the search may move their outermost anions. One slab of the electrode joins the film's top to the next image's bottom, which shorts the capacitor. The cell's area is 26.2 Å², each plane has 2 of the film's cations, and the electrodes are strained onto it. Unless a change is named, the film starts stoichiometric, with each face ending in half of a plane of O, one for each outermost cation. Polarisation is counted from the cubic fluorite's, with every O kept between its two planes of cations.", "method": "Plane-wave PAW DFT in VASP 6.6.1 at 520 eV, with 6 irreducible k-points, Gaussian smearing of 0.15 eV and no spin. For each face the learned potential PET-MAD proposed structures, from a basin-hopping search of the registry and the outermost atoms' places, at one orientation of the electrode. Where it found several low ones, they were ranked by three DFT steps each, in a film of 6 cation planes whose middle was held as in the bulk. The whole stack's atoms and its third cell vector were then relaxed in r²SCAN+rVV10, with PET-MAD proposing the steps. Every other method is a single point on that structure. A barrier is the distance from the Fermi level to the film's band edge, extrapolated to its outermost cations along the straight line of the electrostatic potential at its middle's atoms, whose slope is the field. In a polar (001) fluorite that line is fitted with a tail from each face, which falls to 31% a plane, so its field is the one that the middle would have without the faces' distortions. r²SCAN+rVV10's edges are those of a crystal that repeats the film's middle, on a Γ-centred mesh and without spin–orbit coupling. Each other method's edges are those, moved by its difference from r²SCAN+rVV10 in the bulk. r²SCAN+rVV10, PBEsol, LDA and RPBE, whose gaps are too small, are each self-consistent in the whole stack, as is TASK, whose gap is wider. The values with HSE06's edges keep r²SCAN+rVV10's potential and Fermi level in the stack. The polarisation is the Berry phase of the crystal that repeats the middle, and the displacement field adds the electrons' response to the film's field, by PBEsol's optical permittivity. A layer's offset is null where it lacks a fifth or more of the bulk's anions. A contact is a pair within 1.2 times the sum of its covalent radii, and isn't a bond where anions lie between two metals.", "known_errors": "These ideal interfaces miss our marks against measured ones, which are rough, oxidised and full of defects. Our 52 barriers with HSE06's edges are a mean of 0.6 eV (28%) off, counting three that we couldn't calculate as wholly wrong, and their changes between electrodes 0.47 eV (94%), with 71% of signs right. In GaN the Fermi level always came out too near the valence band, by up to 1.2 eV. In our own tests, HSE06 in the whole stack differed from its edges alone by a mean of 0.15 eV, and by up to 0.7 (25%). An electrode twice as thick moved two stacks' barriers by up to 0.07 eV (3%), and Quantum ESPRESSO matched VASP's PBEsol barriers to a mean of 0.01 eV (under 1%). The barriers' changes on switching also miss our mark. Eight are a mean of 0.7 eV (130%) from measured ones, which is worse than guessing no change. SrRuO₃'s screening length on BaTiO₃ is 2.1 and 3.4 times two measured ones. An electrode twice as thick moved two stacks' changes by 0.05 eV (14 and 10%). Faces of nearly the same energy can have very different barriers, and the search can miss a lower one. Between HfO₂, Hf₀.₅Zr₀.₅O₂ and ZrO₂ on one electrode, beyond the usual shift between those films, 30% of the barriers differed by over 0.25 eV (14% of their mean), and the worst by 2.5 eV, which can reverse the change on switching. So such a difference may come from the face that was found, and not from the film or electrode.", "numerical_checks": "The relaxation took 5 DFT points, and left a largest force of 0.016 eV/Å. With the faces' tails fitted, r²SCAN+rVV10's voltage across the film, as the top's barrier less the bottom's, is 0.75 V, where a plain line gives 0.42. A single point with spin ended with moments of up to 0.19 µB, on Pd, and an energy 0.012 eV a cell lower. A finer k-mesh moves PBEsol's barriers by up to 0.013 eV (0.3% of its gap), and the voltage across the film from 0.706 to 0.699 V (by 1%). Spin moves r²SCAN+rVV10's barriers by up to 0.038 eV (0.8% of its gap), and the voltage across the film from 0.748 to 0.809 V (by 8%).", "doubts": ["The electrode is strained by up to 5.3%."], "the_film's_bulk": {"lattice": "stress-free", "atoms_in_its_cell": 12, "that_cell's_r²SCAN+rVV10_edges_A": [5.221, 5.012, 5.035], "angles_deg": [90.0, 90.0, 90.0], "gaps_eV": {"r²SCAN+rVV10": 4.95, "PBEsol": 4.36, "LDA": 4.28, "RPBE": 4.54, "TASK": 5.82, "HSE06": 6.12}, "the_polar_phase's_r²SCAN+rVV10_polarisation_across_the_film_uC_per_cm2": 54.8, "its_PBEsol_optical_permittivity": 5.0}, "the_electrodes": {"crystal": "fcc Pd", "face": "Pd(111)", "r²SCAN+rVV10_bulk_a_b_c_A": [3.899, 3.899, 3.899], "principal_strains_to_fit_the_film_percent": [5.0, -5.3], "atomic_planes": 5, "atoms_in_its_first_plane": {"Pd": 4}}, "on_switching": {"about": "The downward state is the upward one inverted. Each polarity has its own lowest interfaces, so these include any change in their bonding or registry, which a real electrode may not follow. The effective screening length is ε₀ times the barrier's change over the displacement field's, and is negative where that bonding outweighs the imperfect screening.", "either_electrode": {"electron_barrier_with_the_polarisation_pointing_away_less_towards_it_eV": {"r²SCAN+rVV10": -0.75, "PBEsol": -0.71, "LDA": -0.7, "RPBE": -0.7, "TASK": -0.78, "the_methods_agree_in_sign": "yes", "PBEsol_on_a_finer_k-mesh": -0.7, "r²SCAN+rVV10_with_spin": -0.81}, "r²SCAN+rVV10_effective_screening_length_A": -0.053}}, "polarised_upwards": {"outcome": "It stays polar, with 111% of the bulk's polarisation across its middle.", "between_the_outermost_cation_planes_A": 17.42, "barriers_at_the_bottom_and_top_eV": {"HSE06's edges on r²SCAN+rVV10's line-up": {"for_electrons": [3.1, 3.85], "for_holes": [3.07, 2.33]}, "r²SCAN+rVV10": {"for_electrons": [2.68, 3.42], "for_holes": [2.33, 1.58]}, "PBEsol": {"for_electrons": [2.36, 3.07], "for_holes": [2.05, 1.35]}, "LDA": {"for_electrons": [2.3, 3.0], "for_holes": [2.03, 1.34]}, "RPBE": {"for_electrons": [2.5, 3.21], "for_holes": [2.1, 1.39]}, "TASK": {"for_electrons": [3.26, 4.04], "for_holes": [2.62, 1.84]}, "PBEsol_on_a_finer_k-mesh": {"for_electrons": [2.38, 3.08], "for_holes": [2.04, 1.34]}, "r²SCAN+rVV10_with_spin": {"for_electrons": [2.65, 3.46], "for_holes": [2.35, 1.54]}}, "upward_field_in_the_film_MV_per_cm": {"r²SCAN+rVV10": 4.3, "PBEsol": 4.1, "LDA": 4.0, "RPBE": 4.0, "TASK": 4.5}, "r²SCAN+rVV10_in_the_middle": {"upward_polarisation_of_its_structure_at_no_field_uC_per_cm2": 60.6, "upward_displacement_field_uC_per_cm2": 62.5, "strain_across_the_film_percent": -0.3}, "r²SCAN+rVV10_cation_planes_from_the_bottom": {"height_A": [0.0, 2.49, 5.02, 7.53, 10.04, 12.54, 15.03, 17.42], "cations'_offset_above_their_layer's_anions_A": [null, 0.31, 0.32, 0.32, 0.32, 0.33, 0.35, null], "that_offset_in_the_bulk_A": [0.29, 0.29, 0.29, 0.29, 0.29, 0.29, 0.29, 0.29], "states_at_the_Fermi_level_per_eV_and_cation": [0.058, 0.0032, 0.00023, 2e-05, 3.8e-05, 0.00049, 0.0076, 0.047], "cations'_mean_Bader_charge_e": [2.58, 2.65, 2.65, 2.65, 2.66, 2.66, 2.66, 2.46]}, "r²SCAN+rVV10_interfaces": {"bottom": {"outermost_cations_to_the_electrode's_first_plane_A": 2.86, "that_plane's_buckling_A": 0.06, "outermost_non-metals'_heights_beyond_those_cations_A": {"O": [1.23, 1.24]}, "contacts_from_the_film_to_the_electrode": [{"pair": "O–Pd", "per_nm2": 15.3, "shortest_and_mean_A": [2.13, 2.16]}, {"pair": "Hf–Pd", "per_nm2": 19.1, "shortest_and_mean_A": [2.95, 3.31]}], "Bader_charge_of_the_electrode's_nearer_half_e_per_nm2": 1.61, "outermost_non-metals'_mean_Bader_charges_e": {"O": -1.14}, "search": "PET-MAD relaxed 192 structures, and DFT tried 4. In J/m² over the chosen one they had 0.01, 0.02, 0.04, 0.00 in r²SCAN+rVV10, roughly, and -0.07, -0.06, -0.00, 0.00 on PET-MAD."}, "top": {"outermost_cations_to_the_electrode's_first_plane_A": 2.4, "that_plane's_buckling_A": 0.05, "outermost_non-metals'_heights_beyond_those_cations_A": {"O": [0.2, 0.26]}, "contacts_from_the_film_to_the_electrode": [{"pair": "O–Pd", "per_nm2": 7.6, "shortest_and_mean_A": [2.23, 2.25]}, {"pair": "Hf–Pd", "per_nm2": 30.6, "shortest_and_mean_A": [2.77, 3.06]}], "Bader_charge_of_the_electrode's_nearer_half_e_per_nm2": -2.3, "outermost_non-metals'_mean_Bader_charges_e": {"O": -1.21}, "search": "Of 192 structures relaxed on PET-MAD, no other was distinct and low enough to try in DFT."}}, "r²SCAN+rVV10_structure": {"formula": "O32Hf16Pd20", "cell_A": [[0.0, 5.012, 0.0], [-5.221, 0.0, 0.0], [-1.105, 2.298, 31.724]], "atoms_x_y_z_A": "Pd -4.70 3.49 -5.16; Pd -2.09 3.50 -5.12; Pd -0.73 1.00 -5.07; Pd -3.34 0.99 -5.07; Pd -4.82 4.98 -2.89; Pd -3.61 2.38 -2.86; Pd -2.22 4.97 -2.85; Pd -0.99 2.40 -2.83; O -1.55 3.74 -1.24; O -4.16 3.73 -1.23; Hf -2.81 2.64 0.00; Hf -0.18 4.82 0.00; O -1.93 0.88 0.60; O -4.54 1.56 0.61; O -1.26 3.51 1.24; O -3.87 3.94 1.25; Hf -2.44 4.92 2.49; Hf -5.06 2.54 2.50; O -3.29 1.61 3.15; O -0.68 0.84 3.15; O -3.99 3.94 3.74; O -1.38 3.52 3.74; Hf -2.79 2.58 5.02; Hf -0.18 4.89 5.02; O -4.56 1.61 5.65; O -1.95 0.84 5.65; O -3.86 3.95 6.26; O -1.25 3.52 6.26; Hf -2.45 4.90 7.53; Hf -5.06 2.57 7.53; O -3.29 1.62 8.16; O -0.68 0.84 8.16; O -3.99 3.95 8.78; O -1.38 3.52 8.78; Hf -2.80 2.58 10.04; Hf -0.19 4.90 10.04; O -4.58 1.63 10.65; O -1.96 0.83 10.66; O -3.87 3.96 11.29; O -1.26 3.52 11.29; Hf -5.05 2.57 12.54; Hf -2.44 4.90 12.55; O -3.24 1.67 13.10; O -0.63 0.80 13.11; O -3.97 3.98 13.82; O -1.35 3.50 13.82; Hf -2.81 2.57 15.02; Hf -0.21 4.90 15.04; O -4.66 1.72 15.44; O -2.07 0.73 15.44; O -3.94 3.99 16.36; O -1.34 3.45 16.36; Hf -5.06 2.49 17.41; Hf -2.44 4.96 17.42; O -0.55 0.65 17.61; O -3.17 1.78 17.67; Pd -1.79 3.70 19.80; Pd -4.39 3.75 19.80; Pd -0.54 1.18 19.82; Pd -3.15 1.28 19.84; Pd -0.49 2.71 22.07; Pd -1.81 0.23 22.10; Pd -4.41 0.24 22.12; Pd -3.10 2.75 22.13; Pd -0.49 4.25 24.34; Pd -1.82 1.77 24.35; Pd -4.43 1.77 24.37; Pd -3.10 4.27 24.39"}}, "notes_on_the_results": {"doubts": ["In this stack, the bottom electrode's plane 1, counted from the film, slid over the next by 0.3 Å, out of its crystal's stacking."]}, "run_times": ["r²SCAN+rVV10 relaxation of the film's bulk crystal in VASP (12 atoms): 678 s on 32 vCPUs (AMD EPYC).", "r²SCAN+rVV10, PBEsol, LDA, RPBE, TASK band edges of the film's bulk crystal in VASP (12 atoms): 100 s on 32 vCPUs (AMD EPYC).", "HSE06 band edges of the film's bulk crystal in VASP (12 atoms): 1,671 s on 32 vCPUs (AMD EPYC).", "r²SCAN+rVV10 Berry phases and PBEsol optical permittivity of the film's bulk crystal in VASP (12 atoms): 1,045 s on 32 vCPUs (AMD EPYC).", "r²SCAN+rVV10 relaxation of an electrode's bulk crystal in VASP (4 atoms): 240 s on 16 vCPUs (AMD EPYC).", "search for an interface's structure with the learned potential PET-MAD, 2 runs (44 atoms): 281 to 325 s each on 32 vCPUs (AMD EPYC).", "first relaxation of a capacitor with the learned potential PET-MAD, 5 runs (56 to 68 atoms): 10 to 21 s each on 8 vCPUs (AMD EPYC, Intel Xeon).", "r²SCAN+rVV10 relaxation of a capacitor in VASP, with steps from PET-MAD, 5 runs (56 to 68 atoms): 756 to 1,139 s each on 32 vCPUs (AMD EPYC, Intel Xeon).", "r²SCAN+rVV10 single point of a capacitor in VASP, with Bader charges by critic2 (68 atoms): 488 s on 32 vCPUs (Intel Xeon).", "PBEsol, LDA, RPBE single points of a capacitor in VASP (68 atoms): 358 s on 32 vCPUs (AMD EPYC).", "PBEsol single point of a capacitor in VASP (68 atoms): 370 s on 32 vCPUs (AMD EPYC).", "r²SCAN+rVV10 single point of a capacitor with spin in VASP (68 atoms): 1,153 s on 32 vCPUs (AMD EPYC).", "TASK single point of a capacitor in VASP (68 atoms): 552 s on 32 vCPUs (AMD EPYC).", "r²SCAN+rVV10 band edges and Berry phase of a crystal that repeats the film's middle in VASP (12 atoms): 85 s on 32 vCPUs (AMD EPYC)."]}